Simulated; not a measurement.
{"formula": "RhSF", "space_group": "P3m1", "property": "point defect", "of": {"defect": "O on F's site"}, "method": {"name": "r²SCAN+rVV10 supercell at one k-point, searched from several starting structures in PBEsol, relaxed in VASP, given its energies by single points in our DFT code, corrected for its size, and set against HSE06's band edges", "program": "VASP 6.6.1 for the supercells' structures, with our DFT code for their energies, our DFT code for the band edges and the permittivity, and pydefect 0.10.1 for the correction", "known_error": "Twenty-four acceptors' levels were 0.26 eV from measured ones on average, and mostly too deep; formation energies were 0.5 eV off for Schottky and Frenkel pairs, nearly all in halides, and a like calculation of neutral oxygen vacancies was 0.8 eV off. All those tests but the oxygen vacancies' had VASP's energies for the supercells, and not our DFT code's. The cells weren't relaxed again in our DFT code, which would usually change the energies only slightly."}, "notes": ["Charges from +1 to −1 were calculated, in a supercell of 54 atoms whose images lie 9.8 Å apart. There, at one mean-value k-point, away from Γ, VASP relaxed eight defect structures with PBEsol, and then, with r²SCAN+rVV10, the best at each charge that the defect held. A relaxation stops, often at its first step in the second functional, once it is predicted to gain under 4 meV more in the first or 8 meV in the second, and that gain is counted. One that runs out of steps may have up to 50 meV left. The size correction (after Kumagai and Oba) uses a static permittivity of 5.0 to 17.5 by axis.", "F₂ and O₂ are taken as no richer than at 1000 K and 1 bar, and all else is at 0 K.", "The remaining notes are on the crystal's structure and ground state.", "In our tests on compounds of Rh, Ir, Pd, Pt or Au with oxygen or a halogen, the gap in r²SCAN+rVV10 was typically 30 to 50% narrower than HSE06's, which may itself be too wide."], "caution": "Some of these results are doubtful; see the notes after them.", "structure": {"cell": {"a": 3.276, "c": 4.817}, "sites": [["Rh", "1a", 0, 0, 0], ["S", "1b", "1/3", "2/3", 0.2467], ["F", "1c", "2/3", "1/3", 0.7524]], "relaxed_in": "r²SCAN+rVV10", "starting_structure": "a guess, made by putting other elements into another crystal's structure, and relaxing or resizing it with learned potentials"}, "values": {"host_band_gap_eV": 2.05, "stable_charges": [0, -1], "transition_levels": [{"charges": "0/-1", "above_valence_band_eV": 0.85, "below_conduction_band_eV": 1.2}], "formation_energy_with_fermi_level_at_valence_band_top_eV": {"+1": 2.34, "0": 1.34, "-1": 2.2}, "formation_energy_with_fermi_level_in_mid_gap_eV": 1.17, "growth_for_these_energies": {"favours_the_defect": "most", "chemical_potentials_from_elements_at_0_K_eV": {"O": -1.49, "F": -2.49}, "in_equilibrium_with": ["solid Rh₁₇S₁₅ from the Materials Project", "solid Rh₃S₄ from the Materials Project", "solid Rh(SO₄)F from OQMD"]}, "unpaired_electrons": {"0": 1, "-1": 0}}, "ground_state": {"method": "r²SCAN+rVV10", "program": "our DFT code", "energy_above_hull_meV_per_atom": 0, "magnetic_order": "none"}, "notes_on_the_results": {"notes": ["Aligned by the mean electrostatic potential, HSE06's valence-band top lies 0.64 eV below r²SCAN+rVV10's, and its conduction-band bottom 0.24 eV above r²SCAN+rVV10's, whose gap is 1.17 eV with the supercell's settings. Unless it is said below, a deep level stays put while those edges move, so its depth changes by that edge's shift.", "The formation energies and levels are from single points in our DFT code with r²SCAN+rVV10, at the same k-point, on the structures that VASP relaxed: the perfect cell's and the defect's at charges of +1, 0 and −1. The elements' energies are our DFT code's too, as the chemical potentials are. The structures, the spins, the orbitals that decide which states count, the trapped hole's binding and the relaxation that follows a capture are VASP's. So are r²SCAN's own gap and band edges above.", "At a charge of −1, it has 3 Rh at 2.12 Å, where F had 3 Rh at 2.24 Å. At a charge of 0, with one unpaired electron and 37% of the atoms' spin on one O, it has 3 Rh at 2.08 Å, where F had 3 Rh at 2.24 Å, and lies 0.3 Å off the site.", "The following capture's numbers are only for information, and aren't settled, since its level may in truth be shallow. At a charge of 0 the defect can capture an electron from the conduction-band bottom, which frees 1.19 eV. The atoms then move, by 1.3 amu^½ Å in mass-weighted distance, and give 0.23 eV to phonons, so the emission peaks at 0.97 eV. Of that relaxation, 0.08 eV is the correction for the cell's size, mostly for the ions' polarisation beyond it. The motion and its forces are only those within the cell. By the forces that set off that motion, the phonons' mean energy is 50 meV. That makes the band 0.25 eV wide at half its height in the cold, and 0.29 eV at 300 K. The classical barrier to capture and the Huang–Rhys factor are too sensitive to the small forces that were left on the initial structure to be given. Any error in HSE06's gap passes into these energies. Stiff modes rule the phonons' mean energy, so a Huang–Rhys factor made from it would be a lower bound. In our tests in GaN, this method's emission peaks were 0.15 to 0.9 eV too low.", "These further numbers aren't settled. At a charge of 0 the search for a trapped hole found one that is bound by 0.51 eV, but only 24% of it lies on its leading atom. The distortion that traps the hole costs 0.24 eV, so that its light would peak at 1.30 eV.", "At a charge of +1, where it isn't stable, the last carriers may be the band's own, which only so small a cell holds near the defect. The depth of the level (0/−1) is nearly all the valence-band top's move to HSE06's and the size correction, so it may in truth be shallow. Only the nearest neighbours are listed, so longer bonds may be left out."]}, "run_times": {"this_property": ["Our DFT code, r²SCAN single point, 2 runs (3 atoms): 3 s (972 k-points) and 4 s (240 k-points) on 4 vCPUs.", "Our DFT code, r²SCAN single point with band energies, 3 runs (3 atoms, 240 k-points): from 3 s (bands at 17 k-points) to 6 s (bands at 193 k-points) on 4 vCPUs (AMD EPYC), summing to 13 s.", "Our DFT code, HSE06 single point with band energies (3 atoms, 384 k-points, bands at 3 k-points): 14 s on 16 vCPUs (Intel Xeon).", "Our DFT code, r²SCAN single point with band energies (3 atoms, 450 k-points, bands at 4 k-points): 7 s on 4 vCPUs (Intel Xeon).", "Our DFT code, r²SCAN DFPT Γ-point phonons, permittivity and Born charges with their ground state (3 atoms, 384 k-points, further k-points of its own for the field's response): 19 s on 4 vCPUs (Intel Xeon).", "pydefect, finite-size charge corrections, 15 runs: 2 s each on 4 vCPUs (Intel Xeon), summing to 30 s.", "Our DFT code, r²SCAN+rVV10 single point, 4 runs (54 atoms, 1 k-point): from 13 s (charged cell) to 24 s (spin-polarised) on 4 vCPUs (Intel Xeon), summing to 68 s.", "Our DFT code, r²SCAN+rVV10 single point with band energies (3 atoms, 450 k-points, bands at 4 k-points): 6 s on 4 vCPUs (Intel Xeon).", "Its runs, timed or not, include those on the perfect crystal, and any on an element, but not those behind its hull of competing phases."]}}